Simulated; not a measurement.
{"formula": "C6H10N4O", "space_group": "P-1", "property": "Bader charges", "method": {"name": "r²SCAN+rVV10, with Bader's analysis of the density", "program": "our DFT code", "known_error": "In our tests on over 100 crystals, our DFT code's and VASP's mean charges of an element differed by 0.01 e in the median, and by about 0.3 e at most, in perchlorates, where our DFT code's match a calculation with all the electrons."}, "notes": ["Sites are numbered by element in the order of the structure's list, and are given only where an element's atoms differ by 0.05 e or more.", "A Bader charge is not an oxidation state: in a salt it's usually smaller, and in an alloy it also counts how the atoms share the space.", "Our own script averages the atoms' charges, and gives any maximum of the density on a bond between two like atoms of a non-metal or metalloid to those atoms.", "The remaining notes are on the crystal's structure and ground state.", "In a crystal of molecules, the gap in r²SCAN+rVV10 was typically 35 to 45% narrower than by G₀W₀ in our tests."], "values": {"mean_charges_e": {"C": 0.67, "H": 0.24, "O": -1.29, "N": -1.29}, "charges_of_unlike_sites_e": {"C1": 1.49, "C2": 0.21, "C3": 0.89, "C4": 0.9, "C5": 0.27, "C6": 0.27, "H1": 0.5, "H2": 0.05, "H3": 0.49, "H4": 0.04, "H5": 0.08, "H6": 0.1, "H7": 0.5, "H8": 0.5, "H9": 0.09, "H10": 0.07, "N1": -1.35, "N2": -1.34, "N3": -1.35, "N4": -1.13}, "mean_basin_volumes_Å3": {"C": 9.2, "H": 4.9, "O": 16.2, "N": 17.9}}, "structure": {"cell": {"a": 7.135, "b": 8.011, "c": 8.44, "alpha": 71.11, "beta": 64.8, "gamma": 75.89}, "sites": [["C", "2i", 0.0408, 0.1855, 0.1087], ["C", "2i", 0.0589, 0.3149, 0.1856], ["C", "2i", 0.1025, 0.5508, 0.762], ["C", "2i", 0.2518, 0.3125, 0.1918], ["C", "2i", 0.2997, 0.6899, 0.2843], ["C", "2i", 0.3982, 0.8766, 0.4136], ["H", "2i", 0.1536, 0.9083, 0.9534], ["H", "2i", 0.1333, 0.7292, 0.3507], ["H", "2i", 0.2715, 0.7321, 0.8528], ["H", "2i", 0.2343, 0.9107, 0.493], ["H", "2i", 0.3316, 0.6637, 0.1561], ["H", "2i", 0.3537, 0.5731, 0.3708], ["H", "2i", 0.3538, 0.9496, 0.1704], ["H", "2i", 0.4305, 0.1907, 0.8281], ["H", "2i", 0.4646, 0.7589, 0.4904], ["H", "2i", 0.4831, 0.9887, 0.3733], ["O", "2i", 0.197, 0.0747, 0.049], ["N", "2i", 0.142, 0.8174, 0.8978], ["N", "2i", 0.2403, 0.4406, 0.7194], ["N", "2i", 0.4139, 0.3059, 0.1972], ["N", "2i", 0.4141, 0.8383, 0.2479]], "relaxed_in": "r²SCAN+rVV10", "starting_structure": "a measured one from the Crystallography Open Database"}, "ground_state": {"method": "r²SCAN+rVV10", "program": "our DFT code", "energy_above_hull_meV_per_atom": 190, "magnetic_order": "none"}, "notes_on_the_results": {"notes": ["The basins leave out 6% of the cell, where the density is under 0.001 electrons per bohr³.", "The remaining notes are on the crystal's structure and ground state.", "Its volume ends 6% smaller than in the measured structure from which it began. The calculation leaves out thermal and zero-point expansion."]}, "run_times": {"this_property": ["Our DFT code, r²SCAN+rVV10 single point with Bader charges (42 atoms, 100 k-points): 23 s on 16 vCPUs (AMD EPYC)."]}}